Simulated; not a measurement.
{"formula": "Y2Pt4CuAl3", "space_group": "P-4m2", "property": "orbital make-up of the electronic states", "method": {"name": "r²SCAN, with Löwdin's projections of the states", "program": "our DFT code", "known_error": "In our tests on 61 crystals, our DFT code and VASP agreed within 0.05 eV on a centre and 1 point on a share nine times in ten, but another choice of orbitals often changes a share by 10 to 60% of itself, and typically moves a centre by 0.1 eV, or by 0.3 for an early metal's d and 0.7 for a metal's p."}, "notes": ["Our DFT code projects the states on free atoms' orbitals, made orthogonal by Löwdin's method, and our own script averages over energy, so counts and shares are approximate.", "A shell's centre is the mean energy of the middle 80% of its filled states, over all its element's atoms, and its marks are the means around their 10% and 90% points. Its count includes its share of the bonds, so a formally empty shell has one too.", "Energies are from the Fermi level, and states are counted down to −12 eV, or −17 for Y 4d and Al 3p. A shell may have gaps between its marks, so its centre is a mean and needn't be a level. Weight in a distant band can pull a mark far out, and the centre too.", "Densities of states are of both spins, and are converged to about 5%, except beside narrow peaks and in dips. Those at the Fermi level are averaged over about 0.1 eV, so beside a steep edge they take in its tail.", "The rest of the states lies in shells that aren't named, such as most elements' outer s, or in no orbital, as between the atoms. Most metals' empty p shells aren't projected on, so their neighbours' counts and shares take in part of that weight.", "The d shell of Y is wide enough to take in part of the neighbours' states, so its weight in the filled states and at the Fermi level can be too high.", "These states are calculated without spin–orbit coupling, which would split Pt 5d."], "values": {"filled_shells": {"Y 4d": {"electrons_per_atom": 2.0, "centre_eV": -2.88, "lower_mark_eV": -6.3, "upper_mark_eV": -0.3}, "Pt 5d": {"electrons_per_atom": 9.0, "centre_eV": -4.02, "lower_mark_eV": -5.7, "upper_mark_eV": -2.3}, "Cu 3d": {"electrons_per_atom": 9.7, "centre_eV": -2.92, "lower_mark_eV": -4.5, "upper_mark_eV": -1.8}, "Al 3p": {"electrons_per_atom": 2.3, "centre_eV": -3.63, "lower_mark_eV": -6.6, "upper_mark_eV": -0.6}}, "states_at_the_fermi_level_per_eV_per_atom": 0.42, "mean_states_per_eV_per_atom_in_ranges_from_the_fermi_level": {"−1.5 to 0 eV": 0.38, "−0.3 to 0 eV": 0.42, "0 to 0.3 eV": 0.47, "0 to 1.5 eV": 0.52}, "shares_at_the_fermi_level_percent": {"Y 4d": 33, "Al 3p": 29, "Pt 5d": 17, "Cu 3d": 3, "the rest": 19}, "states_at_the_fermi_level_per_eV_per_atom_of_its_element": {"Y 4d": 0.69, "Pt 5d": 0.17, "Cu 3d": 0.11, "Al 3p": 0.4}}, "structure": {"cell": {"a": 4.072, "c": 10.805}, "sites": [["Y", "2g", 0, 0.5, 0.2571], ["Pt", "1a", 0, 0, 0], ["Pt", "1b", 0.5, 0.5, 0], ["Pt", "2g", 0, 0.5, 0.6426], ["Cu", "1c", 0.5, 0.5, 0.5], ["Al", "1d", 0, 0, 0.5], ["Al", "2g", 0, 0.5, 0.8687]], "relaxed_in": "r²SCAN", "starting_structure": "a calculated one from the Alexandria database"}, "ground_state": {"method": "r²SCAN", "program": "our DFT code", "energy_above_hull_meV_per_atom": 53, "magnetic_order": "none"}, "notes_on_the_results": {"notes": ["Within 1.5 eV of the Fermi level the density of states, per eV and atom and averaged over about 0.1 eV, is highest (0.75) at +0.55 eV. Within 1.5 eV of the Fermi level it is lowest (0.29) at −1.20 eV."]}, "run_times": {"this_property": ["Our DFT code, r²SCAN single point with density of states (10 atoms, 324 k-points, 1,536-point k-mesh for the density of states): 28 s on 16 vCPUs (AMD EPYC)."]}}